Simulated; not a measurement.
{"step": "Rh(Cp)* → Rh(cyclo[CCHCHCHCH])* + H*", "covered_by": "Al(CH3)*, 2 in the cell, or 2.0 a nm²", "abbreviations": {"Cp": "cyclopentadienyl, C5H5"}, "face": "RhAl(110)", "about": "Part of a network of reactions for the thermal atomic layer deposition of RhAl on itself. The slab was cut from the crystal at rev-vdW-DF2's lattice (a = 2.990 Å), and is 6.4 Å thick, with its lowest 50% of atoms held and Al and Rh outermost. In rev-vdW-DF2 it had the lowest surface energy of 8 endings of 5 low-index faces that aren't polar, each in its smallest cell, at chemical potentials midway between those of the film's equilibria with its two neighbouring solids. In rev-vdW-DF2's tests of this slab with Cl, CO and an adatom, a finer k-mesh than the energies' moved an energy of adsorption by up to 0.04 eV (2.3%), a wider cell (where the site was the same) by 0.009 eV (0.5%), and more held layers by 0.06 eV (3.7%), where the percentages are of those energies' mean size.", "method": "Plane-wave PAW DFT in our DFT code. rev-vdW-DF2 made the structures and vibrations, from starts that learned potentials proposed, and r²SCAN+rVV10, optB88-vdW and RPBE are single points on those structures. optB88-vdW is close kin to rev-vdW-DF2, so their agreement shows little. RPBE has no dispersion, so it binds large fragments too weakly, to the slab and to each other. A star marks what is adsorbed. Energies are electronic, with no zero-point energy unless they say so. PET-MAD ran with D3 dispersion. The slab is Al32Rh32, with its lowest 32 atoms held, in a cell of 1.01 nm² by 25 Å, with a dipole correction. Its k-mesh is 2×2 shifted for structures and 3×3 for energies, which are extrapolated from a Gaussian smearing of 0.2 eV. Each energy had a search for lower electronic states. rev-vdW-DF2's also tested for a magnet, and the other methods have spin only where it found one. In a bond or a structure the slab's atoms are marked (s) and the layer's (l), and z is from the slab's highest atom under the layer alone. Atoms count as bonded within 1.22 times the sum of their covalent radii plus 0.1 Å, and hollows of different stacking aren't told apart. Wavenumbers are with the slab held still, so by the reduced mass the stretch of a bond to one of its atoms is too low, by up to about half where that atom is much the lighter. The layer is held still too, so the stretch of a heavy atom's bond to one of its light atoms can be several times too low. The layer's copies are spectators, and whatever the equation names is added to them. Every structure has that same count, which stay whole on the slab but are arranged anew, and its energy is taken against the layer alone, as its own search arranged it, which needn't be the lowest way. What is added can squeeze the spectators into the rest of a small cell, which can cost more than on a wide face at this coverage. Only a metal atom that is added, bare or in a complex, may bond to spectators, and not if one of its ligands is their like. Any other bond to one counts as another species, and so as another step. Whether such a layer would form, or last at a process's temperature, isn't tested here. Each reactant and product is at its lowest found, in a cell of its own with the whole layer.", "the_layer_alone_in_rev-vdW-DF2": {"copies_by_their_bonds": {"Al to 2 Al and 2 Rh": 2}}, "search": "The learned potential PET-MAD began 18 scans and 40 guesses with the bonds half made, tried tops in 64 further arrangements of the spectators, and refined the lowest. DFT tried 1 of its lowest paths, and a lower one may exist. Moves between sites, of the spectators too, are taken to be faster than the step.", "known_errors": ["Against 15 barriers of small molecules on Ru, Rh, Ir and NiAl, derived from measurements (three are those of functionals that match molecular beams, one of them RPBE), the mean absolute error was 0.41 eV (46% of the mean size) in rev-vdW-DF2, 0.50 (55%) in r²SCAN+rVV10, 0.35 (39%) in optB88-vdW and 0.16 (18%) in RPBE. On average rev-vdW-DF2 put the 7 from the gas 0.56 eV (77%) too low, the 5 splittings on the surface 0.29 eV (31%) too low and the 3 recombinations 0.28 eV (22%) too high. In rev-vdW-DF2, 29 differences between them of over 0.2 eV (0.87 on average) were 58% off, and 86% had the right sign. So rev-vdW-DF2 missed our pass mark (0.2 eV and 25%, with differences under 50% off and 85% right in sign). RPBE met it. Trends between faces are barely tested. No measured case had a halogen, a precursor or a large ligand, or was on Mo or a silicide.", "In all 26 whole reactions that were checked against tabulated enthalpies (of metal halides, carbonyls and RuO₄), all four methods put the way from the gaseous precursor to the film too far uphill, by a mean 1.6 to 1.9 eV a molecule (47% to 57% of the mean size). Their spread doesn't show this error, and how it's shared among the steps is unknown.", "That check is of clean faces. Among spectators only two values were checked, water's binding among O on Ru and CO's barrier to burning among O on Rh (with 0.44 of a layer, against the measured 0.5), and the mean absolute error was 0.18 eV (20% of the mean size) in rev-vdW-DF2, 0.33 (37%) in r²SCAN+rVV10, 0.18 (21%) in optB88-vdW and 0.27 (30%) in RPBE. These are too few for a pass.", "A lower arrangement may exist. A fragment that is no step's reactant has seldom had such a start.", "Of 161 random states and tops on covered faces, a search twice as long from another seed found one lower by over 0.1 eV for 29 (18%), by 1.12 eV at most, and only a higher one for 25. It found one for 1 of the 2 that had none.", "In 14 random cases with no spin in the narrower cells, VASP's r²SCAN+rVV10 gave the saddles' heights over their two ends within 0.008 eV of this program's on average (1.0% of their mean size), and 0.04 eV at worst."], "outcome": "The top is a saddle that was converged on DFT's forces, with a negative curvature along its mode. DFT relaxations from its two sides gave the structures before and after it. Those could stop at 0.05 eV/Å, so either may be a shelf and no true minimum.", "top_above_the_reactants_eV": {"covered": {"rev-vdW-DF2": 1.11, "r²SCAN+rVV10": 1.13, "optB88-vdW": 1.24, "RPBE": 1.33, "range": "0.22 eV, 18% of their mean size (0.13 eV without RPBE)"}, "clean": {"rev-vdW-DF2": 1.34, "r²SCAN+rVV10": 1.36, "optB88-vdW": 1.47, "RPBE": 1.65}}, "top_above_the_products_eV": {"covered": {"rev-vdW-DF2": 0.59, "r²SCAN+rVV10": 0.65, "optB88-vdW": 0.58, "RPBE": 0.57, "range": "0.08 eV, 13% of their mean size (0.07 eV without RPBE)"}, "clean": {"rev-vdW-DF2": 0.63, "r²SCAN+rVV10": 0.69, "optB88-vdW": 0.63, "RPBE": 0.63}}, "reaction_energy_eV": {"covered": {"rev-vdW-DF2": 0.53, "r²SCAN+rVV10": 0.48, "optB88-vdW": 0.66, "RPBE": 0.76, "range": "0.28 eV, 46% of their mean size (0.18 eV without RPBE)", "signs": "agree"}, "clean": {"rev-vdW-DF2": 0.7, "r²SCAN+rVV10": 0.66, "optB88-vdW": 0.84, "RPBE": 1.01}}, "rise_of_the_top_from_the_clean_face_eV": {"rev-vdW-DF2": -1.17, "r²SCAN+rVV10": -1.29, "optB88-vdW": -1.16, "RPBE": -0.96, "range": "0.33 eV, 29% of their mean size (0.13 eV without RPBE)", "signs": "agree"}, "rates": {"about": "By transition-state theory, at kT/h over the highest in free energy of the top and the two sides, with no tunnelling, diffusion or count of equivalent paths. Where two fragments meet, a constant is per site, and is to be multiplied by both coverages. The adsorbate's atoms vibrate harmonically on a rigid slab, with imaginary modes and those under 50 cm⁻¹ raised to that, which understates the entropy of what is loosely bound. They leave out the layer's own vibrations and the entropy of its arrangements.", "°C": [200, 300, 400], "forward": {"rev-vdW-DF2_zero_point_change_to_the_top_eV": -0.18, "rev-vdW-DF2_prefactor_over_the_top_at_300_°C_per_s": "3.1e+12", "log10_rate_constant_per_s": {"rev-vdW-DF2": [2.4, 4.3, 5.5], "r²SCAN+rVV10": [2.2, 4.1, 5.4], "optB88-vdW": [1.1, 3.1, 4.6], "RPBE": [0.1, 2.3, 3.9], "range": [2.3, 2.0, 1.6], "range_without_RPBE": [1.3, 1.2, 0.9]}}, "backward": {"rev-vdW-DF2_zero_point_change_to_the_top_eV": 0.0, "rev-vdW-DF2_prefactor_over_the_top_at_300_°C_per_s": "9.3e+12", "log10_rate_constant_per_s": {"rev-vdW-DF2": [6.7, 7.8, 8.6], "r²SCAN+rVV10": [6.0, 7.3, 8.1], "optB88-vdW": [6.8, 7.9, 8.7], "RPBE": [6.8, 7.9, 8.7], "range": [0.8, 0.6, 0.6], "range_without_RPBE": [0.8, 0.6, 0.6]}}}, "in_rev-vdW-DF2": {"apart": {"Rh(Cp)*": "Rh to 2 Al and 2 Rh; Rh to a spectator's Al (×2)", "Rh(cyclo[CCHCHCHCH])*": "Rh to 2 Al and 2 Rh; C to 1 Al and 1 Rh; Rh to a spectator's Al (×2)", "H*": "H to 2 Rh"}, "along_the_path": {"before": {"eV_against_the_top_on_the_structures_mesh": -1.15, "parting_C2–H3_Å": 1.09, "bonded": "Rh to 2 Al and 2 Rh; Rh to a spectator's Al (×2)"}, "top": {"eV_against_the_top_on_the_structures_mesh": 0.0, "parting_C2–H3_Å": 1.62, "bonded": "Rh to 2 Al and 2 Rh; C to 1 Rh; H to 1 Rh; Rh to a spectator's Al (×2)"}, "after": {"eV_against_the_top_on_the_structures_mesh": -0.49, "parting_C2–H3_Å": 2.85, "bonded": "Rh to 2 Al and 2 Rh; C to 1 Al and 1 Rh; H to 1 Al and 2 Rh; Rh to a spectator's Al (×2)"}}, "at_the_top": {"bonds_to_the_slab_Å": {"Rh1–Al(s)": [2.45, 2.56], "Rh1–Rh(s)": [2.85, 3.01], "C2–Rh(s)": [2.17], "H3–Rh(s)": [1.63]}, "own_bonds_Å": {"Rh1–C2": 2.37, "Rh1–C4": 2.25, "C2–C4": 1.46, "Rh1–C6": 2.25, "C4–C6": 1.44, "Rh1–C8": 2.3, "C6–C8": 1.42, "Rh1–C10": 2.38, "C2–C10": 1.45, "C8–C10": 1.43}, "bader_charge_e": -1.75, "bader_charges_e": {"Rh1": -1.4, "C2": -0.23, "C4": -0.1, "C6": -0.09, "C8": -0.09, "C10": -0.11}, "work_function_eV": {"the_layer_alone": 4.54, "with_it": 4.23}, "wavenumbers_cm-1": "808i 99 124 149 180 198 207 265 307 324 418 548 573 760 794 800 803 843 866 997 1008 1045 1086 1161 1258 1306 1352 1394 1825 3061 3124 3141 3158", "to_the_nearest_spectators_Å": ["Rh1–Al(l) 2.54", "Rh1–Al(l) 2.55"], "structure_Å": "Rh1 0.00 0.00 1.77; C2 -2.12 -1.04 1.91; H3 -3.67 -1.37 1.58; C4 -2.02 0.15 2.75; H5 -2.69 1.00 2.69; C6 -1.03 -0.06 3.77; H7 -0.81 0.62 4.59; C8 -0.47 -1.35 3.57; H9 0.28 -1.84 4.19; C10 -1.16 -1.96 2.47; H11 -0.97 -2.98 2.12; Al(s) -0.63 -1.24 -0.25; Al(s) 1.09 1.28 -0.17; Rh(s) -1.54 1.32 -0.24; Rh(s) 1.95 -1.21 -0.18; Rh(s) -3.21 -1.17 0.04; Al(l) -0.27 2.52 1.85; Al(l) 2.54 0.18 1.90"}}, "doubts": ["Some of these results are doubtful; see the notes after them."], "notes_on_the_results": {"doubts": ["In rev-vdW-DF2 1 of 3 starts of Rh(cyclo[CCHCHCHCH])* didn't stay as they were. The lowest of those bonded to a spectator, or changed or pushed off one, 0.38 eV above the given state."]}, "run_times": ["a search for a fragment's layers with the learned potential PET-MAD (124 atoms): 4,062 s on 16 vCPUs (AMD EPYC).", "anneals by molecular dynamics, and relaxations with a learned potential, and not DFT (74 atoms): 90 s on one shared H100.", "relaxations with a learned potential, and not DFT (74 atoms): 1 s on one shared H100.", "rev-vdW-DF2 relaxation of a slab in our DFT code, 5 runs (74 atoms): 86 to 221 s each on 16 vCPUs (AMD EPYC, Intel Xeon).", "rev-vdW-DF2 single point on a slab in our DFT code, with a search for lower electronic states, 3 runs (74 to 85 atoms): 25 to 705 s each on 16 vCPUs (AMD EPYC, Intel Xeon).", "a search for a fragment's poses with the learned potential PET-MAD (75 atoms): 261 s on 16 vCPUs (AMD EPYC).", "a search for a step's saddles with the learned potential PET-MAD, 2 runs (75 to 85 atoms): 672 to 712 s each on 16 vCPUs (AMD EPYC).", "a search for a fragment's poses among spectators with the learned potential PET-MAD (85 atoms): 402 s on 16 vCPUs (Intel Xeon).", "rev-vdW-DF2 search for a saddle and its ends in our DFT code, with the learned potential PET-MAD choosing the steps (85 atoms): 1,198 s on 16 vCPUs (Intel Xeon).", "r²SCAN+rVV10 single point on a slab in our DFT code, with a search for lower electronic states, 2 runs (74 to 85 atoms): 87 to 135 s each on 16 vCPUs (AMD EPYC).", "optB88-vdW single point on a slab in our DFT code, with a search for lower electronic states, 2 runs (74 to 85 atoms): 44 to 46 s each on 16 vCPUs (AMD EPYC).", "RPBE single point on a slab in our DFT code, with a search for lower electronic states, 2 runs (74 to 85 atoms): 41 to 42 s each on 16 vCPUs (AMD EPYC).", "rev-vdW-DF2 force constants of an adsorbate by finite differences in our DFT code, 2 runs (85 atoms): 391 to 535 s each on 16 vCPUs (AMD EPYC)."]}